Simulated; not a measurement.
{"formula": "Am2TaVO6", "space_group": "P2_1/c", "property": "band gap", "method": {"name": "HSE06, without phonons or spin–orbit coupling", "program": "our DFT code", "known_error": "We have no test on such magnets, and in our tests on four magnetic dioxides of actinides HSE06 missed the measured gap by 0.3 eV on average."}, "notes": ["The least direct gap is taken within one spin.", "With americium this gap may depend on the code: in our one test, of its diiodide, VASP's was 0.4 eV narrower than our DFT code's.", "HSE06's band edges were sought on its k-mesh, at points where the ground state's bands lie at or near their edges, and where its own levels pointed to a narrower gap. So a place that symmetry doesn't fix is usually taken from those bands, and is only rough.", "HSE06 can hold up moments and open a false gap in a compound that is really a metal, as many with one d electron or a mixed valence are.", "HSE06 with spin–orbit coupling isn't set up here for magnets.", "Spin–orbit coupling, which is left out, splits a partly filled f shell, and may change this gap markedly.", "Coordinates of k are in the reciprocal axes of the conventional cell.", "The remaining notes are on the crystal's structure and ground state.", "Nearly all the compounds of Am from which the hull is built are copies of like elements' compounds, so a missing competing phase is likelier than usual.", "A partly filled 5f shell has several states in r²SCAN, and a calculation can end in one that is up to 0.1 eV per atom above the lowest, with another gap and another ranking of the magnetic orders. An order of the 5f electrons can distort a crystal far more here than it really does: in our tests it strained a cubic one by 3.5%. In our tests against measurement, r²SCAN bound trivalent americium too weakly, by about 0.8 eV for each Am atom, and tetravalent by 0.4. So it can make americium divalent where it really isn't.", "The ground state's moments on americium are the spins alone, without the orbital moments that spin–orbit coupling brings. In trivalent americium, the usual kind, the orbital moment cancels the spin, so americium may really have no moment.", "r²SCAN puts the filled 5f levels of americium too high and the empty ones too low, which can close a gap, and then makes its magnetic order unreliable.", "r²SCAN+U can choose the wrong magnetic order, or give one to a crystal that really has none."], "caution": "The crystal's structure or ground state is in some doubt; see the notes after the results.", "values": {"band_gap_eV": 0.21, "gap_type": "indirect", "valence_top_at": "zone-boundary point k = (0, 0.5, 0.5)", "conduction_bottom_at": "zone-boundary point k = (0.5, 0.5, 0)", "least_direct_gap_eV": 0.24, "least_direct_gap_at": "near k = (0.1, 0.39, 0.39)", "band_gap_with_spin_orbit_eV": null, "sizes_of_the_largest_moments_within_atomic_spheres_μB": {"Am": 5.82, "V": 2.15}}, "structure": {"cell": {"a": 5.578, "b": 5.714, "c": 9.699, "beta": 124.8}, "sites": [["Am", "4e", 0.2601, 0.0476, 0.7513], ["Ta", "2a", 0, 0, 0], ["V", "2d", 0.5, 0, 0.5], ["O", "4e", 0.1586, 0.0244, 0.2427], ["O", "4e", 0.2384, 0.7125, 0.0451], ["O", "4e", 0.3307, 0.1951, 0.0402]], "relaxed_in": "r²SCAN+U (U = 1 eV on V)", "starting_structure": "a guess, made by putting other elements into another crystal's structure, with its cell estimated from like compounds, by learned potentials and a fit to DFT's volumes"}, "ground_state": {"method": "r²SCAN+U", "program": "our DFT code", "energy_above_hull_meV_per_atom": 0, "band_gap_eV": 0.0, "band_gap_with_spin_orbit_eV": 0.0, "magnetic_order": "ferrimagnetic"}, "notes_on_the_results": {"notes": ["Both edges belong to the majority spin.", "The remaining notes are on the crystal's structure and ground state.", "The crystal's relaxation began in space group I4/m with 10 atoms in the primitive cell, and didn't keep that symmetry.", "The lowest calculated mixture of competing phases rests on the fitted energy of V, with which that metal's compounds are usually off by 0.1 eV for each of its atoms, and seldom by over 0.3. Alloys and other metal-rich compounds of V are left out in r²SCAN+U, and one of them might lower the mixture.", "Against the structure on which the magnetic orders were first compared, the lowest one's relaxation strains the crystal by up to 1.6% and shifts atoms by up to 0.52 Å.", "The crystal comes out as a metal with its U, which suits insulators: a U favours moments, and an order of charges or orbitals that would open a gap can be missed."]}, "run_times": {"this_property": ["Our DFT code, HSE06 single point with band energies, 5 runs (20 atoms, 75 k-points, spin-polarised): from 17 min (bands at 7 k-points) to 55 min (bands at 13 k-points) on 16 vCPUs, summing to 3.3 h.", "Our DFT code, PBEsol+U single point, 2 runs (20 atoms, 12 k-points, spin-polarised): 49 s to 5.6 min each on 4 vCPUs (Intel Xeon).", "Our DFT code, PBEsol+U search for the lowest filling of the orbitals (20 atoms, 12 k-points, spin-polarised, light settings): 8.1 min on 4 vCPUs (Intel Xeon).", "Together these used 53 vCPU-hours."]}}